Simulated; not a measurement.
{"formula": "Ti8MnPd3", "space_group": "P4/mmm", "property": "electric field gradients and quadrupole couplings", "method": {"name": "r²SCAN", "program": "our DFT code", "known_error": "In our tests on 74 crystals, none a known magnet or with a U, 83 quadrupole couplings lay typically 10% from the measured ones, but small ones can be far off, and in four salts with nearly degenerate d orbitals Fe's Mössbauer splittings were mostly 1.6 to 3 times too large."}, "notes": ["The gradients are for atoms at rest. Vzz is the tensor's principal value of largest size. A coupling is the size of eQVzz/h, for the isotope's tabulated quadrupole moment Q (Stone, IAEA, INDC(NDS)-0833, 2021). A site's number counts its element's sites in the structure's order.", "The gradients are those of the magnetic state, whose order, uneven filling of the orbitals or slight distortion can give a site a gradient or an asymmetry that the structure's symmetry forbids. Where it makes a site's atoms differ, the largest is given. An NQR line leaves out the hyperfine field of that order, which would split it.", "The remaining notes are on the crystal's structure and ground state.", "r²SCAN can give a metal moments that are too large, or that the real one lacks, and can choose the wrong order."], "caution": "Some of these results are doubtful; see the notes after them.", "structure": {"cell": {"a": 3.112, "c": 19.569}, "sites": [["Ti", "2g", 0, 0, 0.1643], ["Ti", "2g", 0, 0, 0.3302], ["Ti", "2h", 0.5, 0.5, 0.0765], ["Ti", "2h", 0.5, 0.5, 0.417], ["Mn", "1a", 0, 0, 0], ["Pd", "1b", 0, 0, 0.5], ["Pd", "2h", 0.5, 0.5, 0.2476]], "relaxed_in": "r²SCAN", "starting_structure": "a calculated one, made by putting other elements into a structure from the Materials Project or the Crystallography Open Database and relaxing it with the learned potential PET-OMat"}, "values": {"sites": {"Ti1": {"Vzz_1e21_V_per_m2": 0.96, "asymmetry": 0.0, "isotope": "49Ti", "quadrupole_coupling_size_MHz": 5.72, "highest_NQR_line_MHz": 1.23}, "Ti2": {"Vzz_1e21_V_per_m2": 2.0, "asymmetry": 0.0, "isotope": "49Ti", "quadrupole_coupling_size_MHz": 12.0, "highest_NQR_line_MHz": 2.56}, "Ti3": {"Vzz_1e21_V_per_m2": 2.55, "asymmetry": 0.0, "isotope": "49Ti", "quadrupole_coupling_size_MHz": 15.3, "highest_NQR_line_MHz": 3.27}, "Ti4": {"Vzz_1e21_V_per_m2": 1.89, "asymmetry": 0.0, "isotope": "49Ti", "quadrupole_coupling_size_MHz": 11.3, "highest_NQR_line_MHz": 2.42}, "Mn": {"Vzz_1e21_V_per_m2": 0.43, "asymmetry": 0.0, "Vzz_axis": "along c", "isotope": "55Mn", "quadrupole_coupling_size_MHz": 3.45, "highest_NQR_line_MHz": 1.03}, "Pd1": {"Vzz_1e21_V_per_m2": -7.38, "asymmetry": 0.0, "isotope": "105Pd", "quadrupole_coupling_size_MHz": 118, "highest_NQR_line_MHz": 35.3}, "Pd2": {"Vzz_1e21_V_per_m2": -7.55, "asymmetry": 0.0, "isotope": "105Pd", "quadrupole_coupling_size_MHz": 120, "highest_NQR_line_MHz": 36.1}}}, "ground_state": {"method": "r²SCAN", "program": "our DFT code", "energy_above_hull_meV_per_atom": 23, "magnetic_order": "antiferromagnetic", "kind_of_order_is_decided_in_this_method": false}, "notes_on_the_results": {"notes": ["At Mn, a coarser mesh of k-points changes the gradient by 14%.", "By Löwdin's projections, Mn's d orbitals hold 5.82 electrons, and dxy + dx²−y² − (dxz + dyz)/2 − dz² is +0.13, with z along the axis of Vzz. These counts move charge from anions to cations, so they compare only between sites with like neighbours, and to about 0.03 electron. A positive imbalance makes Vzz more positive, but uneven p orbitals, which aren't counted, often outweigh it.", "The gradient at Pd1 and Pd2 is what is left of large parts that cancel. In our repeats of gradients over 0.3 × 10²¹ V/m² that passed our other checks, our DFT code's and VASP's sizes differed by over a quarter at 3 of 36 sites of Pd and 12 of 55 of Pt.", "At Ti1, Ti2, Ti3, Ti4, Pd1 and Pd2, a coarser mesh of k-points may change the gradient by up to a quarter, or by 0.04 × 10²¹ V/m² where it is small.", "The remaining notes are on the crystal's structure and ground state.", "The magnetic order is undecided, since the lowest states are too close to rank with confidence."]}, "run_times": {"this_property": ["Our DFT code, r²SCAN single point with electric field gradients, 2 runs (24 atoms, spin-polarised): 64 s (242 k-points) and 2.6 min (484 k-points) on 16 vCPUs (AMD EPYC).", "Our DFT code, r²SCAN single point (24 atoms, 242 k-points, spin-polarised): 83 s on 16 vCPUs (AMD EPYC).", "Together these used 81 vCPU-minutes."]}}